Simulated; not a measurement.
{"material": "amorphous SiO₂/largely crystalline HfO₂ with an oxide layer of 75% Sn and 25% Y", "family": "dipole layers between amorphous silica and largely crystalline hafnia", "design": {"dopant": "Sn", "codopant": "Y", "share": 25}, "added_cations_1e14_per_cm2": {"Sn": 5.44, "Y": 1.81}, "method": "Learned potentials made this structure. NEP89 quenched the two films, and PET-MAD relaxed them, and then, with every mass set to 25 u, melted the middle of the stack at 5000 K, held it at 3200 K for 4.5 ps, cooled it to 1400 K in 9 ps and then to 100 K, and relaxed it. r²SCAN at 500 eV (PAW, Γ point, dipole correction) then relaxed it for up to 12 steps, towards 0.12 eV/Å. Atoms tagged 0 stayed where the potentials put them, and those tagged 2 moved as one body. The undoped stacks' and crystalline oxides' values were calculated beforehand in the DFT code, with the same PAW files. A threshold shift is the vacuum step of a blank, which is the same stack with a layer of HfO₂, less this stack's.", "check_against_measurements": "This method missed its check: for six elements, differences between mean shifts were 0.32 V off, where 0.25 was allowed and predicting no change gives 0.44. That supports a large change's direction, and not its size. The other quantities are unchecked. No measured shift was compared for Sn. Measured with Y alone, in other stacks: −0.14 V for 0.1 nm of its oxide, and −0.22 V for 0.7 nm (Zheng et al., IEEE Transactions on Electron Devices, 2022).", "limits": "There is no silicon channel, gate metal or fixed charge, and the layer was put at the interface by hand. The potentials have no explicit long-range electrostatics. PET-MAD's energies favour large dipoles more than r²SCAN's do, so it probably exaggerates differences between layers. The slab's free faces can set its gap. The melt's height is fixed by an assumed volume for each oxide, which the added thickness mostly repeats.", "note": "This is one small glass. Its step scatters from glass to glass by 0.6 to 1.2 V, depending on the layer, so only the mean of many is a prediction. A state's shares are as the DFT code divides it among the atoms, and another division would give other shares.", "zero_of_the_shifts": "The blank only adds HfO₂ to HfO₂, which should shift nothing, yet its vacuum step lies 0.26 ± 0.05 V from that of the stack with no layer, for an unknown cause. So the zero of these shifts is unsure by about that much, and those from the blank were mostly more negative than the measured ones. This layer's mean shift is negative from the blank and positive from the stack with no layer, so the calculation doesn't show which way it moves a threshold.", "threshold_shift_of_all_cells_V": {"mean": -0.056, "standard_error": 0.067, "cells": 123, "mean_from_the_stack_with_no_layer": 0.187}, "r2SCAN": {"vacuum_step_hafnia_less_silica_eV": -1.452, "slab_gap_eV": 2.983, "highest_filled_state_shares": {"O": 0.96, "Si": 0.0, "Hf": 0.04, "Sn": 0.0, "Y": 0.0}, "lowest_empty_state_shares": {"O": 0.59, "Si": 0.04, "Hf": 0.02, "Sn": 0.34, "Y": 0.02}, "threshold_shift_V": 0.536, "largest_force_left_eV_per_angstrom": 0.07, "dopants": {"Sn": {"effective_coordination_number": 4.79, "oxygen_bond_angstrom": 2.004, "share_of_its_oxygens_on_Si": 0.4, "share_of_its_oxygens_on_Hf": 0.48}, "Y": {"effective_coordination_number": 5.17, "oxygen_bond_angstrom": 2.249, "share_of_its_oxygens_on_Si": 0.0, "share_of_its_oxygens_on_Hf": 0.78}}, "Si_O_Si_bridges": 42, "oxygens_on_one_Si": 12, "O_O_bonds": 0}, "structure_from_the_learned_potentials": {"cell_angstrom": [10.5, 10.5, 30.0], "elements": "O O O O O O O O O O Si O O Si O Si O Si Si Si O O Si O Si Si O O O O O O O O O Si Si Si Si O O O O Si Si Si Si O O O O O O Si O Si Si Si O Si Si O O O Si O O O O O O O O O Hf O O Hf O O O O Hf Hf O Hf Hf O O O O O O O Hf Hf Hf O O O Hf O O O O Hf O O O O O Hf Hf O O O O Hf O O O Hf Hf O O Hf Hf O O O Hf O Hf O O Hf Hf O Hf O Hf O O O O Sn Sn O Y O O Sn Sn Y O O O O O Sn O O O O O O Sn", "tags": "11111101011001100110110011000111111010000000110010101101010001010100000021221212222211112112111112211221111222121222221121212211222221111121221111111111111111111111111", "positions_angstrom": [[2.375, 3.838, 13.8], [3.024, 2.355, 11.491], [1.815, 9.56, 12.881], [1.542, 0.511, 10.079], [9.63, 4.102, 10.769], [8.971, 2.968, 13.149], [4.453, 9.65, 7.11], [8.917, 3.726, 15.757], [8.537, 1.467, 6.662], [8.805, 6.582, 11.453], [4.044, 6.652, 12.689], [7.376, 3.233, 5.349], [0.946, 4.693, 7.35], [1.551, 5.238, 13.784], [5.74, 0.245, 10.968], [6.876, 3.673, 9.272], [5.668, 2.308, 6.874], [5.297, 4.301, 14.244], [1.693, 2.046, 10.6], [7.638, 4.477, 6.39], [7.32, 4.856, 10.254], [6.997, 2.124, 9.735], [7.037, 1.801, 6.134], [3.736, 7.984, 9.169], [8.154, 2.97, 14.533], [0.07, 10.318, 9.848], [4.227, 7.091, 6.762], [0.634, 2.072, 6.942], [2.06, 8.692, 7.244], [3.062, 1.38, 14.039], [2.521, 6.361, 13.087], [4.318, 6.302, 11.137], [10.032, 0.074, 13.923], [10.057, 10.023, 11.351], [10.239, 8.046, 13.075], [10.15, 5.696, 7.374], [8.797, 7.328, 12.911], [1.544, 3.213, 7.68], [5.978, 0.838, 9.521], [6.539, 0.26, 5.757], [0.088, 8.867, 9.076], [5.784, 6.479, 8.739], [7.687, 3.846, 7.888], [4.573, 2.698, 8.0], [3.243, 2.664, 13.084], [4.97, 7.202, 9.924], [0.469, 8.68, 7.494], [9.09, 5.178, 6.249], [6.111, 8.08, 10.609], [5.279, 3.87, 8.914], [4.71, 4.125, 15.737], [10.352, 9.984, 6.718], [0.568, 2.315, 11.755], [0.182, 9.602, 12.823], [9.738, 0.863, 8.849], [10.119, 3.544, 12.181], [5.798, 6.813, 7.132], [8.844, 5.429, 10.317], [4.536, 1.378, 8.955], [9.944, 0.983, 7.248], [3.575, 8.362, 7.58], [7.707, 8.542, 13.009], [6.461, 5.6, 6.303], [7.304, 9.419, 15.987], [6.073, 9.755, 6.973], [4.762, 3.248, 13.155], [9.519, 5.755, 8.867], [6.605, 8.215, 6.821], [3.15, 3.108, 7.339], [6.627, 10.364, 8.389], [1.504, 2.949, 9.267], [10.481, 7.232, 6.977], [4.661, 1.297, 22.834], [4.576, 0.023, 19.073], [1.159, 8.018, 24.224], [1.156, 9.272, 22.641], [8.101, 0.228, 19.1], [6.408, 5.434, 23.123], [1.355, 10.35, 18.982], [1.161, 6.546, 22.836], [6.407, 4.059, 24.594], [8.155, 9.274, 22.641], [9.908, 5.435, 23.124], [4.661, 2.766, 24.225], [6.358, 5.183, 20.966], [1.11, 3.779, 20.478], [10.148, 1.058, 18.998], [1.012, 7.676, 18.682], [8.158, 6.549, 22.834], [1.069, 5.144, 19.048], [2.91, 10.379, 21.044], [1.162, 4.021, 22.644], [8.197, 5.261, 19.131], [6.385, 10.4, 20.946], [9.237, 10.209, 15.694], [1.197, 8.992, 20.487], [5.591, 3.637, 17.46], [2.91, 1.619, 24.651], [2.908, 4.06, 24.602], [5.468, 0.084, 13.548], [8.033, 3.782, 20.476], [9.904, 1.62, 24.651], [2.911, 6.87, 24.651], [4.902, 5.063, 18.834], [5.014, 7.76, 18.636], [6.57, 6.52, 19.337], [4.317, 9.573, 15.637], [6.408, 9.31, 24.599], [8.159, 1.302, 22.825], [4.659, 6.549, 22.832], [2.975, 7.932, 20.542], [9.906, 0.184, 23.124], [4.595, 3.826, 20.592], [6.407, 6.868, 24.65], [9.909, 6.87, 24.65], [4.665, 9.273, 22.639], [4.656, 4.021, 22.643], [2.908, 0.184, 23.124], [4.402, 8.264, 12.955], [9.907, 5.106, 21.018], [1.158, 1.297, 22.841], [4.698, 9.038, 20.514], [4.66, 8.018, 24.223], [9.78, 0.942, 17.076], [2.909, 9.311, 24.592], [8.159, 2.768, 24.22], [6.322, 1.214, 19.246], [1.329, 2.355, 18.939], [8.159, 4.026, 22.638], [6.413, 1.617, 24.648], [8.158, 8.019, 24.225], [9.907, 4.062, 24.595], [6.411, 0.182, 23.123], [2.972, 5.133, 20.935], [8.17, 7.784, 18.99], [9.89, 6.428, 19.353], [8.19, 9.161, 20.496], [9.981, 10.409, 20.861], [1.159, 2.77, 24.228], [9.968, 7.892, 20.773], [2.91, 5.432, 23.128], [9.904, 9.311, 24.596], [4.457, 2.596, 18.85], [9.701, 2.672, 20.209], [6.642, 5.898, 16.9], [1.003, 7.234, 16.568], [6.153, 9.267, 12.137], [1.016, 5.796, 15.178], [2.936, 6.393, 19.042], [0.291, 4.855, 12.855], [2.992, 7.02, 16.806], [8.428, 5.619, 15.98], [6.057, 0.359, 15.474], [5.025, 7.625, 16.482], [5.768, 1.582, 16.972], [0.073, 8.822, 16.004], [9.785, 6.335, 17.194], [5.028, 5.858, 13.754], [6.88, 3.994, 14.357], [2.912, 1.194, 19.461], [6.322, 2.557, 20.81], [2.921, 2.636, 20.896], [7.748, 1.437, 14.909], [8.477, 6.378, 14.183], [7.189, 3.022, 18.558], [6.406, 7.898, 20.809], [3.463, 9.975, 13.835]]}, "structure_after_r2SCAN": {"cell_angstrom": [10.5, 10.5, 30.0], "elements": "O O O O O O O O O O Si O O Si O Si O Si Si Si O O Si O Si Si O O O O O O O O O Si Si Si Si O O O O Si Si Si Si O O O O O O Si O Si Si Si O Si Si O O O Si O O O O O O O O O Hf O O Hf O O O O Hf Hf O Hf Hf O O O O O O O Hf Hf Hf O O O Hf O O O O Hf O O O O O Hf Hf O O O O Hf O O O Hf Hf O O Hf Hf O O O Hf O Hf O O Hf Hf O Hf O Hf O O O O Sn Sn O Y O O Sn Sn Y O O O O O Sn O O O O O O Sn", "tags": "11111101011001100110110011000111111010000000110010101101010001010100000021221212222211112112111112211221111222121222221121212211222221111121221111111111111111111111111", "positions_angstrom": [[2.486, 3.775, 13.688], [3.098, 2.279, 11.402], [1.909, 9.519, 12.788], [1.583, 0.474, 10.0], [9.622, 4.036, 10.724], [9.071, 2.882, 13.1], [4.453, 9.65, 7.11], [8.965, 3.615, 15.702], [8.537, 1.467, 6.662], [8.87, 6.55, 11.419], [4.102, 6.598, 12.659], [7.376, 3.233, 5.349], [0.946, 4.693, 7.35], [1.63, 5.149, 13.707], [5.75, 0.206, 10.952], [6.876, 3.673, 9.272], [5.668, 2.308, 6.874], [5.395, 4.211, 14.124], [1.747, 1.996, 10.545], [7.638, 4.477, 6.39], [7.324, 4.848, 10.264], [6.993, 2.123, 9.74], [7.037, 1.801, 6.134], [3.736, 7.984, 9.169], [8.228, 2.864, 14.459], [0.089, 10.318, 9.822], [4.227, 7.091, 6.762], [0.634, 2.072, 6.942], [2.06, 8.692, 7.244], [3.16, 1.323, 13.954], [2.584, 6.326, 13.085], [4.326, 6.259, 11.1], [10.155, 0.041, 13.874], [10.103, 10.023, 11.33], [10.331, 8.012, 13.014], [10.15, 5.696, 7.374], [8.884, 7.305, 12.858], [1.544, 3.213, 7.68], [5.978, 0.838, 9.521], [6.539, 0.26, 5.757], [0.088, 8.867, 9.076], [5.784, 6.479, 8.739], [7.687, 3.846, 7.888], [4.573, 2.698, 8.0], [3.344, 2.594, 12.984], [4.964, 7.19, 9.912], [0.469, 8.68, 7.494], [9.09, 5.178, 6.249], [6.132, 8.036, 10.596], [5.279, 3.87, 8.914], [4.798, 3.973, 15.6], [10.352, 9.984, 6.718], [0.633, 2.256, 11.701], [0.272, 9.568, 12.762], [9.738, 0.863, 8.849], [10.179, 3.481, 12.11], [5.798, 6.813, 7.132], [8.859, 5.387, 10.302], [4.536, 1.378, 8.955], [9.944, 0.983, 7.248], [3.575, 8.362, 7.58], [7.811, 8.538, 12.942], [6.461, 5.6, 6.303], [7.373, 9.282, 15.892], [6.073, 9.755, 6.973], [4.863, 3.178, 13.014], [9.519, 5.755, 8.867], [6.605, 8.215, 6.821], [3.15, 3.108, 7.339], [6.627, 10.364, 8.389], [1.504, 2.949, 9.267], [10.481, 7.232, 6.977], [4.77, 1.12, 22.656], [4.684, -0.121, 18.902], [1.267, 7.841, 24.046], [1.265, 9.094, 22.463], [8.21, 0.086, 18.942], [6.516, 5.256, 22.946], [1.459, 10.209, 18.807], [1.27, 6.369, 22.658], [6.516, 3.881, 24.416], [8.263, 9.096, 22.463], [10.017, 5.258, 22.946], [4.769, 2.589, 24.048], [6.471, 5.024, 20.789], [1.221, 3.631, 20.303], [10.251, 0.921, 18.855], [1.123, 7.536, 18.524], [8.266, 6.372, 22.656], [1.179, 5.0, 18.878], [3.02, 10.222, 20.86], [1.27, 3.843, 22.466], [8.307, 5.123, 18.951], [6.485, 10.236, 20.765], [9.321, 10.086, 15.592], [1.306, 8.839, 20.315], [5.689, 3.502, 17.319], [3.019, 1.441, 24.474], [3.016, 3.882, 24.424], [5.529, 0.017, 13.494], [8.13, 3.638, 20.298], [10.012, 1.443, 24.473], [3.019, 6.693, 24.474], [5.008, 4.917, 18.678], [5.103, 7.612, 18.486], [6.672, 6.376, 19.172], [4.38, 9.498, 15.58], [6.516, 9.133, 24.421], [8.267, 1.124, 22.647], [4.767, 6.371, 22.654], [3.079, 7.777, 20.373], [10.014, 0.007, 22.947], [4.698, 3.664, 20.429], [6.516, 6.69, 24.473], [10.017, 6.692, 24.472], [4.773, 9.096, 22.461], [4.764, 3.844, 22.465], [3.016, 0.007, 22.946], [4.477, 8.195, 12.944], [10.012, 4.946, 20.841], [1.266, 1.119, 22.663], [4.803, 8.879, 20.34], [4.768, 7.84, 24.046], [9.879, 0.827, 16.937], [3.017, 9.134, 24.415], [8.267, 2.591, 24.042], [6.433, 1.061, 19.083], [1.439, 2.21, 18.783], [8.267, 3.848, 22.46], [6.522, 1.44, 24.47], [8.266, 7.841, 24.047], [10.015, 3.884, 24.417], [6.519, 0.004, 22.945], [3.078, 4.969, 20.754], [8.27, 7.646, 18.829], [9.997, 6.281, 19.205], [8.292, 9.006, 20.327], [10.093, 10.253, 20.683], [1.267, 2.592, 24.05], [10.076, 7.741, 20.613], [3.018, 5.254, 22.95], [10.012, 9.134, 24.418], [4.544, 2.453, 18.686], [9.808, 2.532, 20.039], [6.724, 5.792, 16.762], [1.1, 7.123, 16.443], [6.225, 9.229, 12.094], [1.072, 5.642, 15.113], [3.05, 6.243, 18.876], [0.38, 4.79, 12.756], [3.09, 6.913, 16.636], [8.511, 5.513, 15.881], [6.153, 0.234, 15.388], [5.118, 7.512, 16.328], [5.886, 1.443, 16.874], [0.164, 8.704, 15.874], [9.872, 6.244, 17.063], [5.108, 5.781, 13.686], [6.979, 3.916, 14.24], [3.016, 1.042, 19.282], [6.423, 2.398, 20.649], [3.03, 2.468, 20.734], [7.816, 1.33, 14.81], [8.554, 6.353, 14.123], [7.285, 2.897, 18.416], [6.508, 7.739, 20.648], [3.525, 9.913, 13.797]]}, "run_times": ["melt and quench of 2 cells with the learned potential PET-MAD, 64 runs (167 atoms): 2,192 to 5,399 s each on 4 vCPUs (AMD EPYC, Intel Xeon).", "r²SCAN relaxation, 127 runs (167 atoms): 117 to 1,279 s each on 16 vCPUs (AMD EPYC, Intel Xeon).", "HSE06 single point, 4 runs (167 atoms): 496 to 995 s each on 16 vCPUs (AMD EPYC, Intel Xeon)."]}